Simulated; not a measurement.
{"material": "amorphous Ge₁₄Sb₅Te₈₁", "nominal_atomic_percent": {"Ge": 14.0, "Sb": 5.0, "Te": 81.0}, "how_its_cells_were_made": "A learned potential (a NEP) cooled 6 melts of about 100 atoms (starting temperature 1200 K) at 0.7 K/ps, under 0.3 GPa, and another, PET-MAD, annealed them. VASP, in r²SCAN+rVV10 without spin, then relaxed each glass's atoms and volume at 0 K. The melts were cooled under a load, which was chosen to bring six trial glasses near their measured densities. So fast a quench leaves more disorder than a real glass has, and the composition may really crystallise or unmix.", "cell": "Number 2 of 6. One cell's values scatter about the glass's.", "atoms_in_the_cell": {"Ge": 14, "Sb": 6, "Te": 82}, "structure": {"method": "A learned potential's quench, last relaxed in r²SCAN+rVV10 by our DFT code.", "cubic_cell_side_angstrom": 15.368, "positions_angstrom": {"Ge": [[1.0, 12.27, 5.46], [11.11, 2.91, 9.94], [11.24, 10.19, 13.95], [14.49, 0.89, 0.6], [14.4, 4.13, 11.23], [13.22, 13.68, 11.97], [9.01, 7.06, 6.48], [2.63, 3.98, 2.47], [9.97, 2.53, 7.76], [13.83, 10.54, 7.25], [13.14, 7.32, 0.01], [14.46, 14.09, 8.49], [2.09, 14.93, 2.38], [2.1, 5.83, 10.09]], "Sb": [[4.05, 8.18, 1.46], [8.05, 8.16, 15.05], [9.0, 3.21, 13.53], [6.44, 4.63, 1.4], [6.01, 9.79, 7.03], [10.98, 5.88, 2.93]], "Te": [[12.09, 1.84, 1.02], [7.12, 13.8, 5.61], [3.81, 1.91, 9.7], [0.98, 8.05, 10.97], [3.32, 9.48, 7.96], [0.93, 1.88, 14.31], [9.04, 3.75, 2.57], [7.55, 11.64, 10.96], [5.35, 8.51, 13.85], [11.03, 4.33, 6.13], [1.66, 13.76, 11.83], [4.8, 4.19, 4.2], [0.96, 5.79, 3.61], [4.53, 10.53, 4.38], [8.04, 1.48, 0.23], [1.46, 9.69, 4.87], [6.81, 2.54, 11.8], [12.79, 6.96, 8.62], [9.77, 8.53, 12.64], [0.08, 0.22, 10.44], [9.41, 8.28, 3.94], [1.95, 5.28, 7.5], [13.8, 6.75, 11.22], [4.83, 11.16, 14.49], [4.42, 1.47, 4.66], [10.57, 0.46, 4.56], [4.59, 6.32, 10.64], [12.15, 13.01, 9.35], [10.63, 13.4, 3.26], [5.78, 0.4, 8.41], [13.66, 8.08, 2.48], [0.23, 1.34, 2.96], [14.71, 5.25, 14.83], [10.04, 11.83, 5.59], [9.9, 15.28, 7.73], [3.77, 0.58, 14.09], [13.61, 2.91, 9.08], [4.28, 0.97, 1.84], [6.3, 13.7, 1.3], [7.5, 11.49, 15.31], [10.47, 10.4, 1.11], [1.19, 11.13, 1.99], [10.71, 6.29, 0.14], [6.84, 7.2, 2.47], [14.83, 8.03, 7.1], [10.88, 12.5, 12.89], [4.91, 12.5, 11.06], [8.22, 5.81, 9.17], [1.56, 3.84, 11.69], [6.3, 7.04, 6.58], [7.76, 0.83, 4.41], [13.01, 3.57, 13.39], [3.99, 9.04, 10.64], [13.72, 9.38, 13.83], [3.32, 7.23, 4.17], [10.93, 1.05, 11.85], [11.65, 9.58, 5.39], [14.31, 0.08, 6.26], [10.29, 5.15, 11.02], [7.3, 9.17, 9.73], [8.7, 0.14, 10.31], [6.92, 11.81, 3.57], [1.52, 9.03, 0.26], [13.74, 4.12, 2.81], [6.6, 15.02, 14.0], [13.77, 13.8, 15.29], [7.17, 5.56, 14.0], [0.78, 12.11, 8.14], [4.59, 13.27, 8.39], [3.47, 5.6, 0.44], [9.54, 9.36, 7.87], [11.11, 14.81, 15.09], [12.73, 10.3, 9.68], [14.08, 13.22, 4.61], [13.26, 10.76, 1.92], [7.54, 3.47, 7.82], [4.79, 3.25, 13.59], [15.1, 11.69, 11.53], [13.74, 4.25, 5.57], [1.88, 2.57, 7.82], [3.04, 13.62, 4.49], [1.61, 13.45, 0.25]]}}, "density": {"method": "The volume that VASP's r²SCAN+rVV10 gave after the learned potential's quench.", "known_error": "It was about 4% under the measured density in 32 chalcogenide glasses and films.", "g_per_cm3": 5.59}, "thermal_conductivity": {"method": "Calculated by the harmonic theory of Allen and Feldman, in r²SCAN+rVV10 without spin, by our plane-wave PAW DFT code. That relaxed the cell's atoms again at its volume, to 0.003 eV/Å, and found its force constants by perturbation theory, at 300 eV and Γ. They were interpolated to 4×4×4 wavevectors. The long-ranged forces of the Born charges are left out in this cell, where the filled and empty levels at that k-point, which may be a defect's, lie within 0.5 eV, and the levels there are smeared by 0.05 eV. A mode's diffusivity sums its couplings to the others by the heat flux, and we gave that sum's delta function a Gaussian's standard deviation of 0.25 meV, which is four spacings of the lower half of the modes. The modes have Bose–Einstein statistics, and the structure is frozen at every temperature. Anharmonicity, the long free paths of sound waves, any electrons' heat and a film's interfaces are left out.", "known_error": "It usually reads low, and it failed its check on changes. For about 35 chalcogenide glasses and films at room temperature, it gave a median of about 0.75 of the measured value, and 0.6 to 1.15 for eight in ten. Most bulk selenides read about 0.7, as did Ge₂Sb₂Te₅, the best-measured film, while one laboratory's films and two Te-rich glasses mostly read high. It followed the changes among bulk Ge–Ga–Se glasses, but among like tellurides it did worse than assuming none. Other temperatures are unchecked, and many such glasses soften or crystallise below 600 K.", "cautions": ["Some of these results are doubtful; see the notes after them."], "at_300_k_w_per_m_k": 0.13, "along_x_y_and_z_at_300_k_w_per_m_k": [0.14, 0.139, 0.112], "by_temperature_w_per_m_k": {"100 K": 0.124, "150 K": 0.128, "200 K": 0.129, "250 K": 0.13, "300 K": 0.13, "400 K": 0.131, "500 K": 0.131, "600 K": 0.131}, "notes_on_the_results": {"cautions": ["In this cell, some interpolated modes away from Γ are imaginary, and are left out."]}}, "run_times": ["r²SCAN+rVV10 relaxation, perturbation theory and Allen–Feldman sums in our DFT code (102 atoms): 3,140 s on 16 vCPUs (AMD EPYC)."]}